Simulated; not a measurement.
{"formula": "LaY5Al4", "space_group": "P4/mmm", "property": "electric field gradients and quadrupole couplings", "method": {"name": "r²SCAN", "program": "dft", "known_error": "In our tests on 74 crystals, 83 quadrupole couplings of various elements lay typically 10% from the measured ones, and within 25% four times in five, though small ones can be far off."}, "notes": ["The gradients are for atoms at rest. Vzz is the tensor's principal value of largest size. A coupling is the size of eQVzz/h, for the isotope's tabulated quadrupole moment Q (Stone, IAEA, INDC(NDS)-0833, 2021). A site's number counts its element's sites in the structure's order."], "caution": "Some of these results are doubtful; see the notes after them.", "structure": {"cell": {"a": 3.59, "c": 20.114}, "sites": [["La", "1a", 0, 0, 0], ["Y", "1d", 0.5, 0.5, 0.5], ["Y", "2h", 0.5, 0.5, 0.1387], ["Y", "2h", 0.5, 0.5, 0.3199], ["Al", "2g", 0, 0, 0.228], ["Al", "2g", 0, 0, 0.4098]], "relaxed_in": "r²SCAN", "starting_structure": "a calculated one from the Alexandria database"}, "values": {"sites": {"La": {"Vzz_1e21_V_per_m2": -10.2, "asymmetry": 0.0, "isotope": "139La", "quadrupole_coupling_size_MHz": 51.0, "highest_NQR_line_MHz": 10.9}, "Y1": {"Vzz_1e21_V_per_m2": -0.23, "asymmetry": 0.0}, "Y2": {"Vzz_1e21_V_per_m2": -0.42, "asymmetry": 0.0}, "Y3": {"Vzz_1e21_V_per_m2": -0.33, "asymmetry": 0.0}, "Al1": {"Vzz_1e21_V_per_m2": -0.76, "asymmetry": 0.0, "Vzz_axis": "along c", "isotope": "27Al", "quadrupole_coupling_size_MHz": 2.7, "highest_NQR_line_MHz": 0.809}, "Al2": {"Vzz_1e21_V_per_m2": -0.13, "asymmetry": 0.0, "Vzz_axis": "along c", "isotope": "27Al", "quadrupole_coupling_size_MHz": 0.459, "highest_NQR_line_MHz": 0.138}}}, "ground_state": {"method": "r²SCAN", "program": "dft", "energy_above_hull_meV_per_atom": 48, "magnetic_order": "none"}, "notes_on_the_results": {"notes": ["By Löwdin's projections, Al1's p orbital along the axis of Vzz holds 0.86 electrons, and the two across it 0.75 each on average; Al2's p orbital along the axis of Vzz holds 0.78 electrons, and the two across it 0.76 each on average. These counts move charge from anions to cations, so they compare only between sites with like neighbours, and to about 0.03 electron. In our tests an imbalance of under 0.2 electron followed the gradient poorly.", "At La, Y1, Y2 and Y3, a coarser mesh of k-points may change the gradient by up to a quarter, or by 0.04 × 10²¹ V/m² where it is small."]}, "run_times": {"this_property": ["r²SCAN single point with electric field gradients, 2 runs (10 atoms): 9 s (1,536 k-points) and 9 s (784 k-points) on 16 vCPUs (AMD EPYC).", "r²SCAN single point (10 atoms, 392 k-points): 22 s on 4 vCPUs (AMD EPYC).", "Together these used 6.3 vCPU-minutes."]}}